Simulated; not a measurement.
{"formula": "Y2ScNi", "space_group": "Pnma", "property": "plasma frequency and Fermi velocity", "method": {"name": "r²SCAN", "program": "The DFT code and BoltzTraP2 26.3.1", "known_error": "In our tests on 28 metals, its plasma frequencies missed the measured ones by 13% in the median and were mostly too high, most of all in the magnets Fe and FeSn, at 1.7 and 2.6 times the measured."}, "notes": ["BoltzTraP2 interpolated the bands from 1650 irreducible k-points. The sums over the Fermi surface are at 300 K, without spin–orbit coupling. The plasma frequency is Drude's, unscreened. All electrons are taken to have one mean free path λ, which isn't calculated. Correlations that make electrons heavier are left out."], "values": {"plasma_frequency_eV": 1.73, "rms_fermi_velocity_1e5_m_per_s": 1.56, "resistivity_times_mean_free_path_1e-16_ohm_m2": 27.9, "lowest_plasma_frequency_eV": 1.47, "highest_plasma_frequency_eV": 1.93, "resistivity_times_mean_free_path_along_best_axis_1e-16_ohm_m2": 22.8, "resistivity_times_mean_free_path_along_worst_axis_1e-16_ohm_m2": 37.2}, "structure": {"cell": {"a": 6.675, "b": 9.362, "c": 6.257}, "sites": [["Y", "8d", 0.1869, 0.0658, 0.1846], ["Sc", "4c", 0.0445, 0.25, 0.6421], ["Ni", "4c", 0.3973, 0.25, 0.4798]], "relaxed_in": "r²SCAN", "starting_structure": "a calculated one from the Alexandria database"}, "ground_state": {"method": "r²SCAN", "program": "dft", "energy_above_hull_meV_per_atom": 35, "magnetic_order": "none"}, "notes_on_the_results": {"notes": ["The plasma frequency is 1.93 eV along a, 1.76 along c and 1.47 along b, with a root mean square of 1.73. On their own k-mesh, these sums have 1.15 states per eV and atom at the Fermi level.", "The resistivity times λ is 22.8 × 10⁻¹⁶ Ω m² along a, 27.2 along c and 37.2 along b, with a harmonic mean of 27.9."]}, "run_times": {"this_property": ["r²SCAN single point with band energies, 10 runs (16 atoms, 120 k-points): from 13 s (bands at 96 k-points) to 66 s (bands at 825 k-points) on 16 vCPUs (AMD EPYC), summing to 6.2 min.", "BoltzTraP2, band interpolation and Boltzmann transport, 5 runs (16 atoms, 12 bands): from 3 s (45 irreducible k-points) to 18 s (1,650 irreducible k-points) on 4 vCPUs (AMD EPYC), summing to 34 s.", "Together these used 1.7 vCPU-hours."]}}